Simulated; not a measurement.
{"formula": "Pr2Ta2O7Cl2", "space_group": "C2/m", "property": "electric field gradients and quadrupole couplings", "method": {"name": "r²SCAN", "program": "our DFT code", "known_error": "In our tests on 74 crystals, 83 quadrupole couplings of various elements lay typically 10% from the measured ones, and within 25% four times in five, though small ones can be far off."}, "notes": ["The gradients are for atoms at rest. Vzz is the tensor's principal value of largest size. A coupling is the size of eQVzz/h, for the isotope's tabulated quadrupole moment Q (Stone, IAEA, INDC(NDS)-0833, 2021). A site's number counts its element's sites in the structure's order.", "Spin–orbit coupling is left out, which can move the gradients at and beside Ta. In our tests it moved some heavy elements' by next to nothing, and Bi's in Bi₂Se₃ by over half.", "Any hyperfine field from the 4f moments of Pr is left out.", "The remaining notes are on the crystal's structure and ground state.", "Pr is calculated as trivalent, with its 4f electrons held in the core, so their moment and levels are left out. Its PAW file is pslibrary's, regenerated with an added f projector that was set by agreement with VASP.", "Pr's filled 4f level can really lie above the anions' bands, and narrow the gap greatly.", "The gap in r²SCAN is usually too narrow, unless a real 4f level lies inside it.", "The ground state's values with spin–orbit coupling are our DFT code's without it, plus the changes that VASP finds in r²SCAN, since our DFT code can't add it with our PAW files that hold 4f electrons in the core."], "values": {"sites": {"Pr": {"Vzz_1e21_V_per_m2": null}, "Ta": {"Vzz_1e21_V_per_m2": 16.5, "asymmetry": 0.23, "isotope": "181Ta", "quadrupole_coupling_size_MHz": 1264, "highest_NQR_line_MHz": 269}, "O1": {"Vzz_1e21_V_per_m2": 2.74, "asymmetry": 0.09, "isotope": "17O", "quadrupole_coupling_size_MHz": 1.69, "highest_NQR_line_MHz": 0.507}, "O2": {"Vzz_1e21_V_per_m2": 0.86, "asymmetry": 0.45, "isotope": "17O", "quadrupole_coupling_size_MHz": 0.535, "highest_NQR_line_MHz": 0.155}, "O3": {"Vzz_1e21_V_per_m2": 2.52, "asymmetry": 0.63, "isotope": "17O", "quadrupole_coupling_size_MHz": 1.56, "highest_NQR_line_MHz": 0.44}, "O4": {"Vzz_1e21_V_per_m2": -3.04, "asymmetry": 0.76, "isotope": "17O", "quadrupole_coupling_size_MHz": 1.88, "highest_NQR_line_MHz": 0.518}, "Cl": {"Vzz_1e21_V_per_m2": 3.31, "asymmetry": 0.77, "Vzz_axis": "at 39° to its shortest bond (to Pr)", "isotope": "35Cl", "quadrupole_coupling_size_MHz": 6.54, "highest_NQR_line_MHz": 3.58}}}, "structure": {"cell": {"a": 15.475, "b": 3.936, "c": 6.938, "beta": 113.48}, "sites": [["Pr", "4i", 0.3093, 0, 0.3353], ["Ta", "4i", 0.0342, 0, 0.2967], ["O", "2a", 0, 0, 0], ["O", "4i", 0.0802, 0, 0.6518], ["O", "4i", 0.1729, 0, 0.4278], ["O", "4i", 0.4565, 0, 0.6665], ["Cl", "4i", 0.3224, 0, 0.9326]], "relaxed_in": "r²SCAN", "starting_structure": "a calculated one from the Materials Project"}, "ground_state": {"method": "r²SCAN", "program": "our DFT code", "energy_above_hull_meV_per_atom": 0, "magnetic_order_without_4f_moments": "none"}, "notes_on_the_results": {"notes": ["In 10²¹ V/m², Vzz comes out as +2.96 (asymmetry 0.50) at Pr. That isn't given as a value, since the 4f electrons are frozen as a round shell, which leaves out their own gradient.", "By Löwdin's projections, Cl's p orbital along the axis of Vzz holds 1.78 electrons, and the two across it 1.85 each on average. These counts move charge from anions to cations, so they compare only between sites with like neighbours, and to about 0.03 electron. In our tests an imbalance of under 0.2 electron followed the gradient poorly."]}, "run_times": {"this_property": ["Our DFT code, r²SCAN single point with electric field gradients (13 atoms, 200 k-points): 20 s on 4 vCPUs (AMD EPYC).", "Our DFT code, r²SCAN single point (13 atoms, 200 k-points): 28 s on 4 vCPUs (AMD EPYC).", "Together these used 3.2 vCPU-minutes."]}}